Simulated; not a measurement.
{"material": "amorphous Al₆₀Zn₂₇P₁₃ oxide", "family": "silicate glasses and oxynitrides", "design": {"base": "Al", "second": "Zn", "second_percent": 27, "third": "P", "third_percent": 13, "fourth": null, "fourth_percent": 0, "nitrogen": 0}, "nominal_atomic_percent": {"Al": 24.05, "O": 59.92, "P": 5.21, "Zn": 10.82}, "method": "One cell of this glass, which learned potentials quenched from the melt and DFT then relaxed. One cell's values scatter about the glass's. Springs kept the hot anions from pairing. So fast a quench leaves more disorder than a real glass has, and the composition may really crystallise or unmix. VASP then calculated the cells in r²SCAN+rVV10 at one k-point, without spin. A cell counts as relaxed if no force is over 0.15 eV/Å. A learned potential proposes how the ions follow a strain or a field, and directions in which it slides are pinned. That can leave one cell's modulus a fifth too high. The moduli are Voigt's averages, an upper bound. Neighbours are counted within 1.32 times the cation's usual distance to its three nearest anions, and their means are over the cations. The mean bond length averages each kind of bond's median. The formation energy is from the elements' crystals and molecules, whose runs had their own cutoff and k-meshes, with no correction. The electrons' responses are plain r²SCAN's. The spectrum is of independent electrons on a finer mesh, with the empty bands raised by HSE06's shift. Tauc's line is fitted where α is 30,000 to 200,000 per cm, and no gap is given where it ends well below the cells' lowest transitions. The index is at 633 nm, from ε∞ in a finite field, with that spectrum's dispersion.", "check_against_measurements": {"summary": "Against measurements on dense films and bulk glasses of oxides and oxynitrides, this method's mean error, and its root-mean-square error in a change, were: density 1% low and 5% (45 cases); Young's modulus 18% low and 21% (29 cases); index 1% high and 3% (34 cases); dielectric constant κ 3% low and 37% (76 cases); Tauc gap 13% low and 23% (31 cases, and 1 with no value). Over amorphous materials of all sorts, they were 1% high and 2% for 50 bond lengths, and 1% high and 13% for 53 coordination numbers. No formation energy or thermal conductivity was compared.", "properties": {"density": {"bar": "met", "least_change_taken_as_resolved": "12%"}, "Young's modulus": {"bar": "missed, with an error in a change of 21% (23% among films), against a bar of 11% and 64% for predicting no change", "least_change_taken_as_resolved": "26%"}, "refractive index": {"bar": "missed, with an error in a change of 4.1% among films, against a bar of 3.5% and 19% for predicting no change", "least_change_taken_as_resolved": "7%"}, "dielectric constant κ": {"bar": "missed, with an error in a change of 37% (45% among films), against a bar of 15% and 90% for predicting no change", "least_change_taken_as_resolved": "45%"}, "Tauc gap": {"bar": "missed, with an error in a change of 23%, against a bar of 9% and 39% for predicting no change", "least_change_taken_as_resolved": "26%"}, "mean bond length": {"bar": "missed, with an error in a change of 2.7% among films, against a bar of 2% and 22% for predicting no change", "least_change_taken_as_resolved": "4%"}, "mean coordination number": {"bar": "missed, with an error in a change of 13% (15% among films), against a bar of 10% and 69% for predicting no change", "least_change_taken_as_resolved": "17%"}}}, "atoms_in_the_cell": {"Al": 23, "O": 58, "P": 5, "Zn": 11}, "density_g_per_cm3": 3.513, "youngs_modulus_gpa": 103.305, "mean_coordination": 4.359, "mean_bond_length_angstrom": 1.817, "formation_energy_ev_per_atom": -2.712, "bulk_modulus_gpa": 98.775, "shear_modulus_gpa": 38.963, "failures": [], "structure_from_the_learned_potential": {"cubic_cell_side_angstrom": 10.472, "positions_angstrom": {"Al": [[1.764, 5.646, 6.028], [4.402, 3.361, 7.977], [3.289, 7.89, 3.187], [2.419, 1.086, 7.166], [6.289, 9.737, 6.974], [7.206, 2.458, 6.603], [4.194, 1.813, 10.305], [3.01, 9.197, 9.53], [2.23, 4.958, 3.477], [5.858, 8.899, 1.893], [7.65, 6.307, 3.084], [8.582, 8.94, 3.031], [4.002, 6.562, 7.574], [5.708, 10.269, 10.171], [8.483, 10.105, 5.489], [10.132, 6.954, 7.557], [3.46, 2.174, 2.893], [5.34, 3.839, 2.019], [5.671, 7.773, 9.226], [7.221, 6.995, 6.552], [10.09, 1.669, 7.512], [0.303, 7.801, 4.442], [0.466, 2.572, 2.51]], "O": [[4.153, 6.621, 4.17], [2.156, 5.833, 10.166], [0.895, 4.241, 2.516], [6.912, 2.989, 2.561], [5.823, 1.523, 9.657], [9.249, 2.341, 3.116], [9.87, 9.493, 4.266], [6.244, 9.408, 8.689], [5.168, 4.597, 5.321], [1.194, 2.315, 7.324], [1.788, 1.645, 3.18], [8.108, 5.679, 1.374], [7.587, 2.883, 4.953], [5.961, 4.599, 0.494], [7.64, 8.696, 6.342], [7.096, 0.721, 6.426], [0.217, 7.875, 6.202], [8.529, 4.707, 3.614], [6.915, 6.74, 9.946], [9.232, 9.62, 1.519], [2.381, 4.245, 5.134], [4.911, 9.473, 5.97], [4.493, 1.636, 4.154], [7.505, 10.173, 3.934], [0.506, 1.849, 0.921], [10.13, 1.027, 9.195], [3.893, 7.829, 8.803], [8.61, 2.21, 0.269], [0.307, 6.911, 1.071], [2.171, 10.098, 8.269], [2.063, 0.043, 5.799], [6.48, 10.44, 1.29], [9.267, 7.202, 3.48], [3.88, 0.093, 10.219], [0.026, 3.518, 9.587], [1.858, 8.611, 3.856], [10.235, 8.163, 8.808], [3.906, 2.0, 6.98], [7.123, 7.917, 2.54], [4.481, 2.278, 1.464], [8.591, 6.171, 7.222], [9.731, 0.262, 6.584], [3.396, 3.02, 9.415], [1.132, 6.168, 4.369], [6.678, 6.528, 4.872], [3.67, 4.017, 2.866], [3.552, 4.892, 7.718], [0.666, 5.436, 7.477], [5.77, 6.878, 7.539], [5.259, 8.501, 0.323], [2.09, 8.355, 0.318], [6.14, 3.352, 7.665], [8.723, 2.772, 7.477], [5.944, 5.376, 2.984], [2.826, 7.051, 6.403], [2.638, 6.619, 2.048], [4.516, 9.092, 2.982], [8.003, 4.56, 9.599]], "P": [[10.074, 2.172, 10.208], [5.381, 5.744, 4.403], [7.239, 5.419, 0.128], [1.81, 6.876, 0.701], [8.04, 3.246, 3.563]], "Zn": [[3.079, 8.911, 5.967], [1.863, 4.255, 8.902], [0.519, 9.458, 7.388], [8.132, 0.816, 1.59], [9.315, 4.51, 8.063], [3.857, 3.038, 5.346], [7.154, 2.809, 9.388], [1.189, 0.01, 4.121], [5.473, 10.46, 4.334], [9.898, 8.629, 0.096], [10.09, 5.656, 2.399]]}}, "structure_relaxed_by_dft": {"cubic_cell_side_angstrom": 10.462, "positions_angstrom": {"Al": [[1.745, 5.648, 6.014], [4.398, 3.355, 7.988], [3.282, 7.881, 3.18], [2.416, 1.082, 7.157], [6.285, 9.727, 6.969], [7.187, 2.456, 6.597], [4.199, 1.802, 10.308], [3.007, 9.188, 9.522], [2.225, 4.954, 3.467], [5.846, 8.896, 1.896], [7.638, 6.305, 3.084], [8.571, 8.932, 3.022], [3.994, 6.552, 7.567], [5.711, 10.255, 10.163], [8.47, 10.1, 5.474], [10.116, 6.956, 7.546], [3.466, 2.169, 2.895], [5.34, 3.839, 2.016], [5.665, 7.763, 9.217], [7.21, 6.99, 6.539], [10.073, 1.665, 7.499], [0.298, 7.795, 4.426], [0.471, 2.558, 2.504]], "O": [[4.152, 6.617, 4.155], [2.165, 5.826, 10.157], [0.897, 4.228, 2.503], [6.905, 2.985, 2.568], [5.822, 1.516, 9.648], [9.242, 2.343, 3.106], [9.855, 9.48, 4.258], [6.246, 9.396, 8.682], [5.162, 4.593, 5.313], [1.189, 2.307, 7.316], [1.794, 1.637, 3.178], [8.097, 5.683, 1.372], [7.604, 2.869, 4.954], [5.961, 4.597, 0.491], [7.635, 8.69, 6.329], [7.085, 0.72, 6.418], [0.218, 7.865, 6.188], [8.515, 4.705, 3.612], [6.903, 6.727, 9.929], [9.217, 9.62, 1.515], [2.369, 4.246, 5.128], [4.91, 9.456, 5.967], [4.497, 1.643, 4.16], [7.497, 10.175, 3.92], [0.514, 1.829, 0.918], [10.111, 1.029, 9.183], [3.884, 7.821, 8.792], [8.611, 2.211, 0.278], [0.305, 6.897, 1.054], [2.173, 10.093, 8.263], [2.065, 0.042, 5.788], [6.47, 10.433, 1.293], [9.254, 7.198, 3.469], [3.881, 0.085, 10.218], [0.033, 3.511, 9.587], [1.847, 8.601, 3.84], [10.224, 8.158, 8.802], [3.904, 1.994, 6.987], [7.109, 7.914, 2.539], [4.489, 2.277, 1.47], [8.578, 6.167, 7.207], [9.716, 0.263, 6.566], [3.393, 3.008, 9.422], [1.125, 6.163, 4.354], [6.667, 6.522, 4.864], [3.668, 4.016, 2.867], [3.556, 4.884, 7.724], [0.657, 5.437, 7.468], [5.76, 6.877, 7.526], [5.256, 8.488, 0.326], [2.092, 8.342, 0.317], [6.131, 3.353, 7.662], [8.701, 2.761, 7.481], [5.938, 5.368, 2.98], [2.82, 7.038, 6.394], [2.628, 6.608, 2.045], [4.504, 9.092, 2.982], [8.012, 4.559, 9.595]], "P": [[10.07, 2.167, 10.203], [5.372, 5.737, 4.394], [7.237, 5.414, 0.123], [1.809, 6.867, 0.697], [8.035, 3.243, 3.565]], "Zn": [[3.08, 8.899, 5.964], [1.867, 4.251, 8.91], [0.528, 9.452, 7.365], [8.112, 0.833, 1.616], [9.305, 4.506, 8.04], [3.84, 3.038, 5.355], [7.164, 2.797, 9.38], [1.183, 0.01, 4.116], [5.464, 10.45, 4.334], [9.896, 8.641, 0.095], [10.073, 5.638, 2.379]]}}, "run_times": ["melt and quench on the learned potential PET-MAD-S 1.6 (with VASP's single points, to correct its pressure), 6 runs (97 to 102 atoms): 3,187 to 6,411 s each on 4 vCPUs (AMD EPYC, Intel Xeon).", "r²SCAN+rVV10 relaxation in VASP, 6 runs (97 to 102 atoms): 453 to 850 s each on 16 vCPUs (AMD EPYC, Intel Xeon).", "r²SCAN response to a field in VASP, 4 runs (97 to 102 atoms): 1,052 to 1,454 s each on 16 vCPUs (AMD EPYC, Intel Xeon).", "r²SCAN+rVV10 force constants in VASP, 4 runs (97 to 102 atoms): 920 to 1,899 s each on 16 vCPUs (AMD EPYC, Intel Xeon).", "r²SCAN+rVV10 elastic constants in VASP, 6 runs (97 to 102 atoms): 1,375 to 2,413 s each on 16 vCPUs (AMD EPYC, Intel Xeon).", "HSE06 levels in VASP, 4 runs (97 to 102 atoms): 132 to 247 s each on 16 vCPUs (AMD EPYC, Intel Xeon).", "r²SCAN optical spectrum in VASP, 4 runs (97 to 102 atoms): 401 to 869 s each on 16 vCPUs (AMD EPYC, Intel Xeon)."]}